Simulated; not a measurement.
{"material": "amorphous SiO₂/largely crystalline HfO₂ with an oxide layer of Mo, at 3.6×10¹⁴ cations/cm²", "family": "thinner and thicker dipole layers between amorphous silica and largely crystalline hafnia", "design": {"dopant": "Mo", "codopant": null, "share": 50, "cations": 4}, "added_cations_1e14_per_cm2": {"Mo": 3.63}, "method": "Learned potentials made this structure. NEP89 quenched the two films, and PET-MAD relaxed them, and then, with every mass set to 25 u, melted the middle of the stack at 5000 K, held it at 3200 K for 4.5 ps, cooled it to 1400 K in 9 ps and then to 100 K, and relaxed it. r²SCAN at 500 eV (PAW, Γ point, dipole correction) then relaxed it for up to 12 steps, towards 0.12 eV/Å. Atoms tagged 0 stayed where the potentials put them, and those tagged 2 moved as one body. The undoped stacks' and crystalline oxides' values were calculated beforehand in the DFT code, with the same PAW files. A threshold shift is the vacuum step of a blank, which is the same stack with a layer of HfO₂, less this stack's. The blank's layer has as many cations as this one. What HSE06 adds to the blank is taken from a blank with eight. No cell was tested for whether bonds still join the silica to the hafnia.", "check_against_measurements": "At this dose the method failed its check. With La, Al and Y, mean shifts from the blank were 0.165 V off, where predicting no shift gives 0.166, though the three came out in the measured order. From the stack with no layer, which wasn't the check's zero, they were 0.05 V off. The measured values were interpolated or scaled from other doses, and the other elements and quantities are unchecked at this one. No measured shift was compared for Mo.", "limits": "There is no silicon channel, gate metal or fixed charge, and the layer was put at the interface by hand. The potentials have no explicit long-range electrostatics. PET-MAD's energies favour large dipoles more than r²SCAN's do, so it probably exaggerates differences between layers. The slab's free faces can set its gap. The melt's height is fixed by an assumed volume for each oxide, which the added thickness mostly repeats.", "note": "This is one small glass. Its step scatters from glass to glass by 0.6 to 1.2 V, depending on the layer, so only the mean of many is a prediction. A state's shares are as the DFT code divides it among the atoms, and another division would give other shares.", "zero_of_the_shifts": "The blank only adds HfO₂ to HfO₂, which should shift nothing, yet its vacuum step lies 0.21 ± 0.05 V from that of the stack with no layer, for an unknown cause. So the zero of these shifts is unsure by about that much, and those from the blank were mostly more negative than the measured ones. This layer's mean shift is negative from the blank and positive from the stack with no layer, so the calculation doesn't show which way it moves a threshold.", "r2SCAN": {"vacuum_step_hafnia_less_silica_eV": -1.308, "slab_gap_eV": 2.514, "highest_filled_state_shares": {"O": 0.94, "Si": 0.01, "Hf": 0.04, "Mo": 0.01}, "lowest_empty_state_shares": {"O": 0.37, "Si": 0.0, "Hf": 0.04, "Mo": 0.58}, "threshold_shift_V": -1.063, "largest_force_left_eV_per_angstrom": 0.106, "dopants": {"Mo": {"effective_coordination_number": 4.26, "oxygen_bond_angstrom": 1.798, "share_of_its_oxygens_on_Si": 0.22, "share_of_its_oxygens_on_Hf": 0.61}}, "Si_O_Si_bridges": 41, "oxygens_on_one_Si": 14, "O_O_bonds": 0}, "structure_from_the_learned_potentials": {"cell_angstrom": [10.5, 10.5, 29.0], "elements": "O O Si O Si Si Si O O O O Si O O O O O O O Si O Si O Si O Si Si O O Si O Si O O O O O Si O O Si O Si Si O O Si O O O O Si Si O O O Si O Si O O O O O O O O Si O Si Si O O O O O Hf O O Hf Hf Hf O O Hf O O O O O Hf O O Hf Hf Hf Hf O O O O O Hf O Hf O O O Hf O O O O O O O Hf Hf Hf Hf Hf O Hf Hf O O O O O O Hf O O Hf O O O Hf O O Hf O O O O O O O O Mo O Mo O O O Mo O O O Mo", "tags": "1010111001001001011010101001001001000011101110100000010011100111011000101121211111112112222112121211112112212112222211111121211111112111122111111111111111111111", "positions_angstrom": [[3.484, 1.238, 9.92], [4.858, 1.587, 7.583], [4.897, 6.757, 9.436], [4.294, 5.002, 6.661], [0.754, 3.142, 11.494], [2.405, 0.451, 10.818], [1.993, 6.911, 12.983], [9.667, 4.363, 6.065], [8.791, 8.791, 8.209], [1.206, 1.527, 11.255], [9.619, 6.216, 7.729], [8.195, 3.984, 6.686], [4.066, 5.672, 10.289], [8.882, 0.385, 5.114], [7.023, 5.058, 6.33], [10.0, 3.465, 10.484], [2.601, 3.229, 5.849], [1.692, 9.717, 10.046], [4.402, 3.744, 12.169], [2.325, 1.642, 5.95], [8.554, 5.289, 13.237], [7.65, 1.052, 5.96], [0.769, 5.809, 13.19], [9.894, 7.629, 8.465], [5.888, 8.604, 12.682], [5.708, 5.776, 6.918], [1.197, 8.036, 6.189], [10.113, 6.026, 18.917], [0.794, 8.129, 7.787], [0.125, 5.529, 6.635], [5.648, 7.923, 10.22], [8.999, 10.402, 8.214], [2.305, 1.253, 7.553], [5.045, 1.301, 13.419], [0.942, 1.291, 5.208], [7.701, 0.554, 7.512], [5.988, 5.991, 8.505], [3.509, 1.893, 8.46], [0.058, 9.461, 12.046], [3.315, 6.007, 12.729], [3.452, 4.829, 11.512], [0.524, 9.231, 5.337], [6.676, 8.505, 11.322], [6.862, 8.579, 16.454], [9.287, 0.404, 9.713], [8.339, 3.732, 8.283], [7.503, 5.798, 12.012], [3.242, 3.494, 8.47], [4.696, 9.592, 7.026], [5.389, 7.23, 6.256], [7.774, 2.646, 5.907], [4.857, 0.524, 6.325], [4.173, 8.086, 6.934], [7.744, 4.788, 10.766], [3.883, 7.493, 8.427], [3.593, 0.827, 5.341], [8.432, 3.554, 9.93], [7.825, 7.314, 11.514], [0.77, 8.645, 10.878], [1.544, 5.079, 7.295], [6.196, 0.616, 5.426], [6.584, 7.541, 15.286], [3.058, 10.422, 12.193], [10.268, 7.681, 10.037], [0.556, 6.672, 5.568], [7.185, 9.968, 10.833], [1.968, 4.193, 11.195], [10.387, 0.167, 5.694], [2.803, 8.039, 6.073], [2.924, 4.26, 7.064], [8.167, 0.762, 10.86], [10.269, 0.291, 7.304], [4.941, 2.806, 20.618], [8.39, 1.159, 21.153], [6.034, 4.539, 22.062], [8.07, 9.864, 19.49], [1.759, 6.285, 23.039], [4.938, 6.259, 20.619], [2.39, 9.643, 17.199], [1.621, 6.47, 19.102], [1.331, 2.664, 15.21], [0.048, 0.627, 13.107], [1.878, 0.926, 14.214], [8.385, 8.008, 21.123], [9.444, 1.036, 22.817], [7.502, 2.762, 19.381], [5.985, 3.129, 15.532], [6.032, 1.038, 22.07], [8.23, 2.786, 23.164], [3.088, 8.037, 23.0], [6.922, 6.291, 21.444], [10.422, 4.279, 15.495], [1.562, 6.928, 17.163], [1.759, 9.782, 23.043], [4.028, 8.012, 21.15], [6.922, 2.788, 21.444], [1.623, 2.666, 19.072], [8.228, 6.281, 23.159], [7.97, 7.976, 17.412], [7.878, 4.173, 17.256], [2.468, 6.323, 21.166], [3.023, 8.036, 19.331], [9.446, 4.537, 22.804], [0.398, 8.298, 19.51], [4.731, 4.014, 14.157], [3.084, 1.035, 22.99], [0.007, 2.779, 22.101], [4.219, 9.18, 14.47], [6.922, 9.789, 21.447], [8.425, 4.479, 21.084], [2.431, 4.561, 19.285], [8.227, 9.783, 23.17], [0.006, 6.284, 22.103], [0.006, 9.782, 22.112], [6.031, 8.039, 22.071], [0.719, 4.532, 23.877], [3.945, 4.543, 21.11], [4.051, 1.044, 21.164], [4.285, 0.178, 17.426], [8.719, 4.59, 19.044], [1.761, 9.715, 19.225], [5.797, 1.478, 17.769], [9.444, 8.037, 22.813], [8.89, 7.897, 19.137], [3.086, 4.538, 22.989], [3.203, 0.926, 19.105], [1.665, 2.429, 17.117], [2.533, 9.84, 21.156], [9.877, 6.984, 15.274], [2.909, 3.55, 14.614], [5.186, 7.27, 14.002], [5.034, 9.788, 20.534], [0.719, 1.037, 23.886], [9.001, 1.218, 19.237], [10.384, 9.653, 14.713], [7.566, 6.289, 19.498], [10.168, 3.146, 19.122], [1.758, 2.784, 23.037], [0.718, 8.031, 23.884], [5.549, 9.193, 17.153], [1.233, 8.438, 16.03], [8.738, 1.262, 17.234], [0.488, 0.799, 19.44], [2.476, 2.671, 21.112], [8.784, 1.006, 12.317], [4.583, 5.694, 15.045], [6.113, 5.761, 12.839], [5.174, 4.192, 18.003], [10.193, 9.528, 17.176], [3.77, 0.318, 13.963], [1.809, 7.617, 11.576], [9.946, 5.534, 14.374], [9.876, 1.499, 14.989], [3.895, 1.0, 15.723], [2.056, 7.767, 14.32], [6.32, 3.18, 17.306], [7.644, 9.871, 15.627], [0.365, 2.942, 13.058], [7.602, 2.206, 10.33], [9.27, 0.05, 15.99]]}, "structure_after_r2SCAN": {"cell_angstrom": [10.5, 10.5, 29.0], "elements": "O O Si O Si Si Si O O O O Si O O O O O O O Si O Si O Si O Si Si O O Si O Si O O O O O Si O O Si O Si Si O O Si O O O O Si Si O O O Si O Si O O O O O O O O Si O Si Si O O O O O Hf O O Hf Hf Hf O O Hf O O O O O Hf O O Hf Hf Hf Hf O O O O O Hf O Hf O O O Hf O O O O O O O Hf Hf Hf Hf Hf O Hf Hf O O O O O O Hf O O Hf O O O Hf O O Hf O O O O O O O O Mo O Mo O O O Mo O O O Mo", "tags": "1010111001001001011010101001001001000011101110100000010011100111011000101121211111112112222112121211112112212112222211111121211111112111122111111111111111111111", "positions_angstrom": [[3.468, 1.256, 9.925], [4.858, 1.587, 7.583], [4.873, 6.728, 9.436], [4.294, 5.002, 6.661], [0.671, 3.139, 11.469], [2.374, 0.489, 10.821], [1.923, 6.859, 12.958], [9.667, 4.363, 6.065], [8.791, 8.791, 8.209], [1.149, 1.535, 11.235], [9.619, 6.216, 7.729], [8.195, 3.984, 6.686], [4.016, 5.64, 10.259], [8.882, 0.385, 5.114], [7.023, 5.058, 6.33], [9.908, 3.458, 10.481], [2.601, 3.229, 5.849], [1.694, 9.734, 10.055], [4.29, 3.68, 12.136], [2.325, 1.642, 5.95], [8.389, 5.283, 13.271], [7.65, 1.052, 5.96], [0.618, 5.845, 13.084], [9.894, 7.629, 8.465], [5.804, 8.674, 12.678], [5.708, 5.776, 6.918], [1.197, 8.036, 6.189], [9.871, 6.054, 18.952], [0.794, 8.129, 7.787], [0.125, 5.529, 6.635], [5.605, 7.876, 10.254], [8.999, 10.402, 8.214], [2.305, 1.253, 7.553], [4.99, 1.389, 13.516], [0.942, 1.291, 5.208], [7.701, 0.554, 7.512], [5.988, 5.991, 8.505], [3.509, 1.893, 8.46], [0.066, 9.458, 12.055], [3.197, 5.887, 12.707], [3.368, 4.766, 11.446], [0.524, 9.231, 5.337], [6.619, 8.507, 11.337], [6.772, 8.685, 16.443], [9.264, 0.409, 9.714], [8.339, 3.732, 8.283], [7.366, 5.79, 12.03], [3.242, 3.494, 8.47], [4.696, 9.592, 7.026], [5.389, 7.23, 6.256], [7.774, 2.646, 5.907], [4.857, 0.524, 6.325], [4.173, 8.086, 6.934], [7.642, 4.776, 10.784], [3.883, 7.493, 8.427], [3.593, 0.827, 5.341], [8.352, 3.554, 9.931], [7.747, 7.308, 11.574], [0.781, 8.651, 10.88], [1.544, 5.079, 7.295], [6.196, 0.616, 5.426], [6.479, 7.635, 15.283], [3.041, 10.508, 12.209], [10.272, 7.687, 10.04], [0.556, 6.672, 5.568], [7.153, 9.946, 10.81], [1.875, 4.175, 11.108], [10.387, 0.167, 5.694], [2.803, 8.039, 6.073], [2.924, 4.26, 7.064], [8.117, 0.754, 10.838], [10.269, 0.291, 7.304], [4.662, 2.84, 20.654], [8.102, 1.196, 21.189], [5.747, 4.575, 22.095], [7.823, 9.9, 19.536], [1.473, 6.321, 23.072], [4.661, 6.297, 20.654], [2.293, 9.627, 17.2], [1.373, 6.496, 19.126], [1.22, 2.735, 15.209], [-0.01, 0.627, 13.109], [1.805, 1.033, 14.17], [8.094, 8.045, 21.166], [9.158, 1.072, 22.85], [7.243, 2.807, 19.404], [5.717, 3.286, 15.575], [5.746, 1.074, 22.102], [7.944, 2.822, 23.196], [2.802, 8.073, 23.033], [6.635, 6.327, 21.477], [10.305, 4.327, 15.448], [1.353, 6.946, 17.188], [1.473, 9.818, 23.075], [3.746, 8.05, 21.192], [6.636, 2.824, 21.477], [1.368, 2.683, 19.096], [7.942, 6.317, 23.192], [7.851, 8.057, 17.422], [7.671, 4.199, 17.284], [2.193, 6.354, 21.208], [2.767, 8.058, 19.362], [9.16, 4.573, 22.837], [0.158, 8.324, 19.569], [4.581, 4.172, 14.12], [2.798, 1.07, 23.023], [-0.279, 2.815, 22.133], [4.085, 9.256, 14.506], [6.636, 9.824, 21.48], [8.138, 4.514, 21.118], [2.181, 4.583, 19.329], [7.941, 9.818, 23.203], [-0.28, 6.32, 22.136], [-0.28, 9.818, 22.145], [5.745, 8.074, 22.104], [0.433, 4.568, 23.91], [3.658, 4.58, 21.14], [3.764, 1.078, 21.199], [4.111, 0.224, 17.453], [8.475, 4.628, 19.089], [1.525, 9.735, 19.208], [5.569, 1.579, 17.795], [9.158, 8.073, 22.845], [8.656, 7.925, 19.2], [2.8, 4.574, 23.022], [2.961, 0.952, 19.12], [1.44, 2.476, 17.134], [2.25, 9.871, 21.177], [9.799, 7.036, 15.195], [2.776, 3.676, 14.651], [5.066, 7.399, 14.033], [4.762, 9.822, 20.556], [0.432, 1.073, 23.919], [8.757, 1.263, 19.281], [10.363, 9.679, 14.707], [7.312, 6.327, 19.527], [9.92, 3.176, 19.178], [1.472, 2.82, 23.07], [0.431, 8.067, 23.917], [5.46, 9.318, 17.122], [1.16, 8.443, 16.007], [8.642, 1.237, 17.266], [0.241, 0.819, 19.458], [2.195, 2.693, 21.143], [8.739, 0.995, 12.294], [4.434, 5.836, 15.047], [5.959, 5.785, 12.834], [4.969, 4.305, 18.091], [10.165, 9.551, 17.162], [3.688, 0.415, 13.987], [1.835, 7.636, 11.576], [9.835, 5.573, 14.317], [9.789, 1.526, 14.986], [3.717, 1.072, 15.764], [2.02, 7.676, 14.317], [6.075, 3.281, 17.344], [7.599, 9.912, 15.588], [0.282, 2.969, 13.032], [7.535, 2.191, 10.306], [9.221, 0.086, 15.998]]}, "run_times": ["melt and quench of 2 cells with the learned potential PET-MAD, 64 runs (160 atoms): 2,015 to 5,347 s each on 4 vCPUs (AMD EPYC, Intel Xeon).", "r²SCAN relaxation, 128 runs (160 atoms): 120 to 696 s each on 16 vCPUs (AMD EPYC, Intel Xeon).", "HSE06 single point, 4 runs (160 atoms): 704 to 788 s each on 16 vCPUs (AMD EPYC, Intel Xeon)."]}